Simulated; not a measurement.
{"material": "amorphous HfO₂", "defect": "C in place of Hf", "method": "These results are calculated by density functional theory, in the hybrid HSE06 unless a key names another functional. The film is modelled by 6 periodic cells, with no surface, which were chosen from 12 for a low energy and a wide gap. First the learned potential PET-MAD-S 1.6 quenched them from the melt at about 70 K/ps, with springs to keep hot anions from pairing. r²SCAN then aged each by keeping whichever of over 100 local disturbances lowered it, and r²SCAN+rVV10 relaxed it to zero stress. Plain r²SCAN then relaxed its atoms once more. Each site is a random Hf atom of a cell. The film only relaxes about the defect, and isn't melted or annealed with it, so an impurity that was there during growth may be bonded otherwise. Our plane-wave PAW DFT code relaxed each charge at fixed volume and spin, first in r²SCAN (500 eV) from distorted starts and from the neighbouring charges' structures, and then in HSE06 (450 eV) from the best of those, at Γ. Spin–orbit coupling and zero-point motion are left out. Charged cells have Kumagai and Oba's correction, and vertical levels that of Gake et al., both in our own code, with the film's dielectric constants from perturbation theory in r²SCAN, at Γ in one to three of its cells.", "known_error": "In our tests, mostly on vacancies, H and main-group guests in oxides and nitrides, a site's thermodynamic level in HSE06 moved by 0.05 eV in VASP at the same structures (root mean square), by 0.2 in a cell four times as large, and by 0.2 with 60% more starts, which moved a mean of six sites by 0.1. Most hardly moved, and a few by 1 eV or more. Those starts moved HSE06's vertical levels by 0.4 eV, and formation energies in both HSE06 and r²SCAN by 0.2, apart from two sites in Si₃N₄. Where we compared them, HSE06's gaps of such cells lay from about 1.5 eV under measured ones (SiO₂ and AlN) to about 1 over (Nb₂O₅), so whether a level near an edge is in a real film's gap isn't settled.", "check_against_measurements": "In HSE06, eleven vertical levels in amorphous oxides were 0.9 eV from measured absorption, photoemission and detrapping energies (root mean square), which misses our bar of 0.6, though an absorption also has the attraction that these leave out. The error in a change was 1.2 eV, against 2.1 for predicting none. HSE06's thermodynamic levels in two silicate glasses failed against redox potentials in melts: under 80% of pairs were in order, and changes were worse than predicting none. A melt compensates each charge and these cells don't, and the errors follow the defect's charge, by about 1 eV for each unit.", "definitions": "A level is the Fermi level at which two relaxed charges are equal in energy, whatever barrier lies between them. A vertical level keeps the atoms of its first charge, and has no attraction between electron and hole. Each method's edges are its own highest filled and lowest empty levels of the same cell with nothing added. They can be tail states, and they and the film's own traps can lie on the miscoordinated atoms that a fast quench leaves. U is the level at which a charge gains an electron less that at which it loses one. It is given only at sites where every carrier is on or beside the defect, and the spin on the C changes in both steps with no bond between anions made or broken, so its mean needn't be the difference of the mean levels. A carrier counts as spread if under about half of it lies in a sphere of 15 atoms' volume. So small a cell can't hold a shallow, hydrogen-like state. A state with no unpaired electron is spin-restricted. Each method has its own state of each charge, which is the lowest that it found, except that one with a spread carrier has to be 0.7 eV lower to count, and one with a carrier trapped elsewhere 0.5 eV. Charges that weren't tried can be lower, as the film itself can trap further carriers. A bond is any contact within 0.45 Å of the covalent radii's sum that no third atom bridges at over 80°. Formation energies have the Fermi level at the method's own valence edge, and exchange atoms with graphite and hcp Hf. They leave out what the glass itself gained, where undoing the defect shows a gain. If the C held all the change, its formal valence would be the charge plus 4. An atom's spin or share is that in its Voronoi cell.", "charges_tried": ["+1", "0", "−1", "−2"], "site": "6 of 6", "place_angstrom": [3.78, 1.9, 6.77], "bonds_of_the_Hf_that_was_there_in_r2scan": "O at 1.99, O at 2.02, O at 2.05, O at 2.07, O at 2.10, O at 2.43 Å", "the_host_cells_atoms_by_number_of_bonds_in_r2scan": {"Hf": {"5": 1, "6": 12, "7": 19, "8": 4}, "O": {"2": 3, "3": 42, "4": 25, "5": 2}}, "structure_before_relaxing_made_from_the_r2scan_host": {"lattice_angstrom": [[11.318, 0.218, -0.187], [0.216, 10.967, -0.018], [-0.187, -0.018, 10.689]], "positions_angstrom": {"Hf1": [10.1, 7.27, 6.88], "Hf2": [10.08, 7.34, -0.16], "Hf3": [4.22, 4.71, 1.27], "Hf4": [3.18, 8.56, 7.41], "Hf5": [4.3, 5.72, 5.97], "Hf6": [0.74, 1.91, 9.26], "Hf7": [3.31, 7.65, 10.53], "Hf8": [9.92, 6.94, 3.65], "Hf9": [4.31, 1.42, 3.61], "Hf10": [8.03, 4.73, 6.18], "Hf11": [7.99, 10.23, 10.1], "Hf12": [1.18, 5.61, 9.34], "Hf13": [7.8, 1.91, 4.42], "Hf14": [5.63, 3.45, 8.88], "Hf15": [8.94, 9.8, 5.06], "Hf16": [10.22, 3.78, 3.94], "Hf17": [-0.33, 9.79, 8.67], "Hf18": [8.78, 4.35, 9.51], "Hf19": [6.71, 10.39, 2.45], "Hf20": [6.57, 7.14, 8.35], "Hf21": [2.04, 3.28, 3.38], "Hf22": [1.45, 6.5, 2.17], "Hf23": [1.15, 5.49, 5.66], "Hf24": [7.9, 4.55, 2.11], "Hf25": [3.75, 8.6, 3.21], "Hf26": [6.62, 7.55, 4.53], "Hf27": [10.22, 2.08, 1.03], "Hf28": [1.9, 0.21, 1.03], "Hf29": [4.54, -0.04, 9.56], "Hf30": [0.54, 1.5, 5.99], "Hf31": [6.94, 7.34, 1.05], "Hf32": [6.18, 10.42, 6.59], "Hf33": [1.08, 9.06, 5.13], "Hf34": [10.05, 9.96, 1.89], "Hf35": [8.76, 1.84, 7.6], "O36": [9.69, 5.17, 2.56], "O37": [3.11, 9.21, 5.15], "O38": [9.78, 5.43, 5.28], "O39": [1.72, 8.12, 3.36], "O40": [7.88, 0.41, 6.14], "O41": [3.01, 9.28, 1.21], "O42": [3.91, 9.16, 9.28], "O43": [-0.02, 0.03, 1.91], "O44": [1.46, 3.71, 9.03], "O45": [4.67, 6.93, 7.61], "O46": [5.22, 1.12, 5.49], "O47": [6.82, 5.11, 8.75], "O48": [8.09, 9.11, 1.48], "O49": [5.84, 8.35, 2.53], "O50": [0.67, 3.43, 5.29], "O51": [7.43, 2.56, 8.99], "O52": [6.85, 9.63, 4.55], "O53": [2.89, 4.73, 4.82], "O54": [10.83, 1.2, 7.48], "O55": [6.56, 8.44, 6.69], "O56": [8.64, 3.49, 0.59], "O57": [6.64, 10.46, 8.54], "O58": [4.18, 3.32, 2.84], "O59": [8.41, 6.46, 7.53], "O60": [6.31, 1.42, 3.07], "O61": [10.65, 7.96, 8.67], "O62": [4.65, 7.15, 4.48], "O63": [10.56, 7.67, 1.81], "O64": [8.84, 0.55, 0.82], "O65": [4.28, 10.51, 7.26], "O66": [7.81, 4.04, 4.18], "O67": [8.43, 6.07, 0.42], "O68": [6.09, 5.48, 1.71], "O69": [6.28, 10.68, 0.41], "O70": [13.85, 1.58, 2.38], "O71": [8.97, 2.56, 2.78], "O72": [8.68, 7.77, 5.19], "O73": [9.27, 3.87, 7.57], "O74": [4.69, 10.48, 3.01], "O75": [0.48, 5.53, 3.71], "O76": [0.31, 5.68, 7.47], "O77": [3.1, 5.57, 10.33], "O78": [8.67, 10.98, 3.39], "O79": [-0.68, 5.29, -0.74], "O80": [1.95, 1.55, 7.47], "O81": [4.43, 3.86, 7.11], "O82": [10.03, 2.55, 9.59], "O83": [2.17, 4.61, 1.87], "O84": [4.95, 3.51, 10.67], "O85": [4.87, 1.65, 8.45], "O86": [10.4, 9.15, 3.78], "O87": [9.76, 2.22, 5.3], "O88": [2.78, 1.97, 4.98], "O89": [3.51, 6.84, 1.9], "O90": [2.57, 6.8, 6.28], "O91": [0.65, 10.94, 4.84], "O92": [10.21, 9.42, -0.15], "O93": [1.0, 6.91, 0.3], "O94": [5.38, 7.29, 10.3], "O95": [8.98, 0.03, 8.69], "O96": [7.32, 2.83, 6.29], "O97": [11.37, 7.46, 5.24], "O98": [12.01, 2.19, 11.05], "O99": [2.2, 7.41, 8.86], "O100": [10.13, 9.39, 6.61], "O101": [0.15, 2.76, 2.81], "O102": [7.8, 8.15, 9.74], "O103": [3.03, 0.9, 10.38], "O104": [7.86, 6.76, 3.06], "O105": [1.33, 9.34, 7.2], "O106": [0.72, -0.22, 9.83], "O107": [6.39, 5.84, 5.77], "C108": [3.78, 1.9, 6.77]}}, "gap_in_hse06_ev": 5.61, "gap_in_r2scan_ev": 4.49, "levels": [{"charges": "+1/0", "above_valence_edge_in_hse06_ev": 0.98, "below_conduction_edge_in_hse06_ev": 4.63, "above_valence_edge_in_r2scan_ev": 0.25, "notes_on_hse06": ["Here a carrier lies mainly on the film's atoms beyond the defect's first neighbours at charge +1, in a trap that the film has anyway or that the defect made."]}, {"charges": "0/−1", "above_valence_edge_in_hse06_ev": 4.99, "below_conduction_edge_in_hse06_ev": 0.62, "above_valence_edge_in_r2scan_ev": 4.07}, {"charges": "−1/−2", "above_valence_edge_in_hse06_ev": 3.01, "below_conduction_edge_in_hse06_ev": 2.6, "above_valence_edge_in_r2scan_ev": 2.25}, {"charges": "0/−2", "above_valence_edge_in_hse06_ev": 4.0, "below_conduction_edge_in_hse06_ev": 1.61, "above_valence_edge_in_r2scan_ev": 3.16}], "vertical_levels": [{"from_charge": "−1", "to_charge": "0", "above_valence_edge_in_hse06_ev": 2.77, "below_conduction_edge_in_hse06_ev": 2.84}, {"from_charge": "−2", "to_charge": "−1", "above_valence_edge_in_hse06_ev": 0.84, "below_conduction_edge_in_hse06_ev": 4.77}], "u_by_charge_in_hse06_ev": {"−1": -1.98}, "states_in_hse06": [{"charge": "+1", "unpaired_electrons": 1, "carriers": "some trapped elsewhere in the film", "lowest_of_the_charges_tried_at_fermi_levels": "below 0.98 eV", "formation_energy_in_r2scan_ev": 8.04, "correction_included_in_hse06_ev": -0.24, "bonds_of_the_added_C": "O at 1.26, O at 1.27, O at 1.31 Å", "atoms_with_most_spin": [{"atom": "O51", "spin": 0.86, "from_the_added_atom_angstrom": 4.5, "bonds": "Hf at 2.12, Hf at 2.27 Å"}, {"atom": "O82", "spin": 0.11, "from_the_added_atom_angstrom": 5.2, "bonds": "Hf at 2.18, Hf at 2.18, Hf at 2.22, Hf at 2.48 Å"}], "other_minima": [{"uncorrected_energy_over_this_in_hse06_ev": 0.18, "unpaired_electrons": 1}, {"uncorrected_energy_over_this_in_hse06_ev": 0.31, "unpaired_electrons": 1}], "unpaired_electrons_tried_in_either_method": [1], "starts": {"HSE06": 3, "r²SCAN": 14}, "largest_force_ev_per_angstrom": 0.031, "relaxed_positions_of_atoms_that_moved_over_0.15_angstrom": {"Hf1": [10.06, 7.12, 6.8], "Hf2": [9.9, 7.42, -0.36], "Hf3": [4.34, 4.92, 1.64], "Hf4": [3.3, 8.66, 7.39], "Hf6": [0.9, 1.94, 9.38], "Hf8": [9.87, 6.78, 3.56], "Hf10": [7.94, 4.57, 6.24], "Hf11": [7.98, 10.39, 9.85], "Hf12": [1.1, 5.7, 9.24], "Hf13": [7.58, 1.71, 4.6], "Hf14": [4.96, 4.38, 9.26], "Hf15": [8.87, 9.61, 5.02], "Hf16": [10.05, 3.64, 3.96], "Hf17": [-0.23, 9.67, 8.65], "Hf19": [6.62, 10.54, 2.13], "Hf24": [7.45, 3.84, 2.16], "Hf26": [6.65, 7.35, 4.28], "Hf29": [4.4, 0.13, 9.37], "Hf30": [1.09, 1.54, 5.94], "Hf34": [9.94, 9.88, 1.8], "Hf35": [9.08, 1.83, 7.47], "O36": [9.08, 5.05, 2.76], "O38": [9.7, 5.3, 5.29], "O40": [7.97, 0.23, 6.12], "O42": [3.8, 9.28, 9.38], "O44": [1.54, 3.82, 9.25], "O45": [4.83, 5.93, 7.88], "O46": [5.62, 1.03, 5.24], "O47": [6.85, 4.84, 8.83], "O48": [7.97, 9.17, 1.03], "O51": [7.82, 2.3, 9.1], "O52": [6.78, 9.22, 5.02], "O54": [11.25, 1.48, 7.43], "O55": [5.54, 8.38, 7.23], "O57": [6.56, 10.88, 8.42], "O60": [6.32, 1.63, 2.79], "O61": [10.82, 7.81, 8.6], "O63": [10.61, 7.51, 1.64], "O65": [4.21, 10.65, 7.33], "O66": [7.49, 3.77, 4.3], "O67": [8.28, 6.25, 0.02], "O68": [6.23, 5.71, 2.35], "O69": [6.19, 10.89, 0.2], "O71": [8.87, 2.35, 2.83], "O72": [8.68, 7.57, 5.2], "O75": [0.38, 5.42, 3.58], "O76": [0.34, 5.57, 7.37], "O77": [3.61, 5.4, 10.37], "O78": [8.35, 10.7, 3.32], "O80": [2.48, 1.95, 7.6], "O81": [3.68, 3.81, 7.23], "O84": [5.59, 3.92, 11.21], "O85": [4.43, 2.33, 8.61], "O87": [9.57, 2.22, 5.36], "O93": [1.47, 6.97, 0.23], "O95": [9.19, 0.02, 8.52], "O96": [7.34, 2.68, 6.55], "O99": [2.49, 7.26, 8.77], "O100": [10.21, 9.23, 6.52], "O102": [7.95, 8.42, 9.21], "O103": [2.85, 1.01, 10.27], "O104": [8.11, 7.47, 2.87], "C108": [3.51, 2.68, 7.75]}}, {"charge": "0", "unpaired_electrons": 0, "lowest_of_the_charges_tried_at_fermi_levels": "above 0.98 eV and below 4.00 eV", "formation_energy_in_r2scan_ev": 8.28, "bonds_of_the_added_C": "O at 1.26, O at 1.29, O at 1.30 Å", "unpaired_electrons_tried_in_either_method": [0], "starts": {"HSE06": 1, "r²SCAN": 15}, "largest_force_ev_per_angstrom": 0.017, "relaxed_positions_of_atoms_that_moved_over_0.15_angstrom": {"Hf2": [10.26, 7.32, -0.16], "Hf3": [4.28, 4.53, 1.01], "Hf6": [0.84, 1.86, 9.39], "Hf9": [4.43, 1.49, 3.77], "Hf11": [7.88, 10.36, 10.08], "Hf13": [7.65, 1.83, 4.52], "Hf14": [5.7, 3.37, 8.5], "Hf20": [6.63, 7.22, 8.23], "Hf21": [2.03, 3.4, 3.26], "Hf24": [7.83, 4.46, 2.22], "Hf26": [6.65, 7.53, 4.32], "Hf28": [1.87, 0.27, 1.19], "Hf29": [4.39, 0.03, 9.45], "Hf30": [0.39, 1.46, 6.02], "Hf31": [6.92, 7.38, 0.9], "Hf32": [6.25, 10.57, 6.65], "O40": [8.06, 0.42, 6.17], "O42": [3.74, 9.26, 9.39], "O45": [4.8, 7.24, 7.4], "O46": [5.77, 1.1, 5.26], "O47": [6.86, 5.05, 8.59], "O49": [5.8, 8.39, 2.39], "O50": [0.77, 3.31, 5.24], "O55": [7.03, 8.76, 6.95], "O57": [6.54, 11.14, 8.58], "O60": [6.28, 1.52, 2.88], "O65": [4.43, 10.23, 7.3], "O66": [7.7, 3.99, 4.28], "O67": [8.5, 6.24, 0.15], "O68": [6.1, 5.33, 1.5], "O69": [6.13, 10.71, 0.35], "O70": [13.79, 1.59, 2.73], "O80": [2.07, 1.44, 7.42], "O81": [4.66, 4.33, 7.12], "O84": [4.86, 3.38, 10.28], "O85": [4.23, 1.77, 7.77], "O88": [3.31, 1.88, 5.69], "O96": [7.28, 2.85, 6.5], "O102": [7.44, 8.39, 9.7], "O103": [2.89, 0.98, 10.35], "O104": [7.81, 6.7, 2.87], "O107": [6.49, 6.03, 5.75], "C108": [3.25, 1.72, 6.94]}}, {"charge": "−1", "unpaired_electrons": 1, "carriers": "on or beside the defect", "formation_energy_in_r2scan_ev": 12.35, "correction_included_in_hse06_ev": 0.41, "bonds_of_the_added_C": "O at 1.36, O at 1.37, O at 1.37 Å", "atoms_with_most_spin": [{"atom": "C108", "spin": 0.63}], "other_minima": [{"uncorrected_energy_over_this_in_hse06_ev": 0.16, "unpaired_electrons": 1}], "unpaired_electrons_tried_in_either_method": [1], "starts": {"HSE06": 2, "r²SCAN": 19}, "largest_force_ev_per_angstrom": 0.012, "relaxed_positions_of_atoms_that_moved_over_0.15_angstrom": {"Hf2": [10.23, 7.32, -0.16], "Hf3": [4.28, 4.51, 1.01], "Hf6": [0.87, 1.85, 9.37], "Hf9": [4.37, 1.47, 3.83], "Hf11": [7.87, 10.37, 10.08], "Hf13": [7.64, 1.83, 4.52], "Hf14": [5.69, 3.31, 8.48], "Hf20": [6.64, 7.22, 8.22], "Hf21": [2.03, 3.39, 3.27], "Hf24": [7.83, 4.46, 2.22], "Hf26": [6.65, 7.54, 4.31], "Hf28": [1.86, 0.27, 1.19], "Hf29": [4.36, 0.06, 9.39], "Hf31": [6.91, 7.38, 0.9], "Hf32": [6.24, 10.58, 6.65], "O40": [8.06, 0.42, 6.16], "O42": [3.71, 9.27, 9.39], "O45": [4.8, 7.23, 7.4], "O46": [5.77, 1.11, 5.28], "O47": [6.88, 5.03, 8.56], "O49": [5.79, 8.39, 2.39], "O50": [0.78, 3.32, 5.24], "O55": [7.03, 8.76, 6.95], "O57": [6.55, 11.11, 8.58], "O60": [6.25, 1.51, 2.91], "O65": [4.44, 10.19, 7.29], "O66": [7.69, 3.99, 4.28], "O67": [8.49, 6.22, 0.16], "O68": [6.09, 5.32, 1.5], "O69": [6.12, 10.73, 0.34], "O70": [13.77, 1.58, 2.71], "O80": [2.06, 1.45, 7.5], "O81": [4.74, 4.33, 7.09], "O84": [4.87, 3.38, 10.28], "O85": [4.3, 1.74, 7.77], "O88": [3.2, 1.72, 5.63], "O96": [7.3, 2.84, 6.49], "O102": [7.45, 8.38, 9.7], "O103": [2.88, 0.99, 10.34], "O104": [7.8, 6.7, 2.87], "O106": [0.65, -0.27, 9.97], "O107": [6.49, 6.04, 5.73], "C108": [3.21, 1.96, 6.97]}}, {"charge": "−2", "unpaired_electrons": 0, "carriers": "on or beside the defect", "lowest_of_the_charges_tried_at_fermi_levels": "above 4.00 eV", "formation_energy_in_r2scan_ev": 14.6, "correction_included_in_hse06_ev": 0.98, "bonds_of_the_added_C": "O at 1.28, O at 1.31, Hf at 2.31 Å", "unpaired_electrons_tried_in_either_method": [0, 2], "starts": {"HSE06": 1, "r²SCAN": 29}, "largest_force_ev_per_angstrom": 0.024, "relaxed_positions_of_atoms_that_moved_over_0.15_angstrom": {"Hf3": [4.24, 4.59, 1.09], "Hf6": [0.59, 1.95, 9.35], "Hf13": [7.47, 1.93, 4.54], "Hf14": [5.7, 3.45, 8.58], "Hf16": [10.23, 3.66, 4.08], "Hf20": [6.64, 7.19, 8.19], "Hf24": [7.78, 4.48, 2.29], "Hf30": [1.36, 1.61, 6.18], "O36": [9.62, 5.07, 2.71], "O42": [3.71, 9.23, 9.37], "O45": [4.76, 7.23, 7.46], "O46": [5.59, 1.12, 5.24], "O54": [11.0, 1.57, 7.38], "O55": [6.91, 8.68, 6.76], "O56": [8.64, 3.55, 0.73], "O57": [6.63, 10.99, 8.52], "O60": [6.29, 1.44, 2.83], "O65": [4.44, 10.22, 7.28], "O66": [7.29, 4.0, 4.22], "O67": [8.5, 6.19, 0.29], "O68": [6.1, 5.4, 1.55], "O71": [8.9, 2.56, 2.95], "O73": [9.24, 3.98, 7.69], "O80": [2.29, 0.99, 8.05], "O81": [4.6, 4.38, 7.22], "O84": [4.89, 3.5, 10.38], "O85": [4.29, 1.8, 8.2], "O86": [10.47, 9.32, 3.82], "O87": [9.23, 2.65, 5.51], "O91": [0.84, 11.14, 5.08], "O96": [7.04, 2.92, 6.63], "O102": [7.6, 8.32, 9.61], "O103": [3.18, 0.85, 10.62], "O107": [6.48, 6.03, 5.84], "C108": [3.14, 1.88, 7.63]}}]}